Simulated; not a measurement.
{"formula": "MgTiNi2Bi2", "space_group": "I-42d", "property": "Raman spectrum", "method": {"name": "harmonic modes at Γ, from force constants, Born charges and Raman tensors by perturbation theory in r²SCAN, with Placzek's formula for a powder's areas at 532 nm and 300 K, off resonance", "program": "The DFT code, with our own scripts for the modes, their symmetries and their areas", "known_error": "In our tests on 40 insulators, half of 110 measured Raman lines were met within 1.4%, and nine in ten within 7%."}, "notes": ["Strongest means of largest area. Widths aren't calculated, and a narrow line may stand taller.", "Only a few kinds of bond are examined in naming a mode's motion, so it may also stretch others.", "The vibrations are calculated without spin–orbit coupling, which can shift them with such heavy atoms.", "Stability away from Γ wasn't calculated.", "The remaining notes are on the crystal's structure and ground state.", "Without spin–orbit coupling, the gap in r²SCAN of a compound of Pb, Bi or Po can be far wider than the real one, as it is in PbTe and Bi₂Te₃."], "caution": "Some of these results are doubtful; see the notes after them.", "structure": {"cell": {"a": 6.1, "c": 12.234}, "sites": [["Mg", "4a", 0, 0, 0], ["Ti", "4b", 0, 0, 0.5], ["Ni", "8d", 0.272, 0.25, 0.125], ["Bi", "8c", 0, 0, 0.2455]], "relaxed_in": "r²SCAN", "starting_structure": "a calculated one from the Open Quantum Materials Database"}, "values": {"lines_allowed_by_symmetry": 20, "strongest_line_cm-1": null, "strongest_line_percent_of_area": null, "strongest_line_efficiency_1e-9_per_cm_per_sr": null, "total_efficiency_1e-9_per_cm_per_sr": null, "lines": [{"frequency_cm-1": 78, "symmetry": "E", "area_percent_of_strongest": null, "kinetic_energy_and_motion": "Bi 86%"}, {"frequency_cm-1": 83, "symmetry": "E", "area_percent_of_strongest": null, "kinetic_energy_and_motion": "Bi 83%"}, {"frequency_cm-1": 87, "symmetry": "B1", "area_percent_of_strongest": null, "kinetic_energy_and_motion": "Bi 84%"}, {"frequency_cm-1": 90, "symmetry": "E", "area_percent_of_strongest": null, "kinetic_energy_and_motion": "Bi 86%"}, {"frequency_cm-1": 100, "symmetry": "A1", "area_percent_of_strongest": null, "kinetic_energy_and_motion": "Bi 91%"}, {"frequency_cm-1": 161, "symmetry": "E", "area_percent_of_strongest": null, "kinetic_energy_and_motion": "Ni 77%; stretches Ni–Bi"}, {"frequency_cm-1": 163, "symmetry": "B2", "area_percent_of_strongest": null, "kinetic_energy_and_motion": "Ni 77%; stretches Ni–Bi"}, {"frequency_cm-1": 181, "symmetry": "E", "area_percent_of_strongest": null, "kinetic_energy_and_motion": "Ni 67%; stretches Ni–Bi"}, {"frequency_cm-1": 191, "symmetry": "B2", "area_percent_of_strongest": null, "kinetic_energy_and_motion": "Ti 54%, Ni 35%"}, {"frequency_cm-1": 196, "symmetry": "B1", "area_percent_of_strongest": null, "kinetic_energy_and_motion": "Ni 82%; stretches Ni–Bi"}, {"frequency_cm-1": 198, "symmetry": "E", "area_percent_of_strongest": null, "kinetic_energy_and_motion": "Ni 50%, Mg 23%, Bi 18%; stretches Ni–Bi"}, {"frequency_cm-1": 209, "symmetry": "A1", "area_percent_of_strongest": null, "kinetic_energy_and_motion": "Ni 91%; stretches Ni–Bi"}, {"frequency_cm-1": 212, "symmetry": "B1", "area_percent_of_strongest": null, "kinetic_energy_and_motion": "Ti 74%"}, {"frequency_cm-1": 224, "symmetry": "E", "area_percent_of_strongest": null, "kinetic_energy_and_motion": "Ti 78%"}, {"frequency_cm-1": 226, "symmetry": "B2", "area_percent_of_strongest": null, "kinetic_energy_and_motion": "Ni 43%, Ti 26%, Mg 25%; stretches Ni–Bi"}, {"frequency_cm-1": 232, "symmetry": "E", "area_percent_of_strongest": null, "kinetic_energy_and_motion": "Mg 43%, Ti 28%, Ni 23%"}, {"frequency_cm-1": 238, "symmetry": "E", "area_percent_of_strongest": null, "kinetic_energy_and_motion": "Mg 48%, Ti 36%"}, {"frequency_cm-1": 244, "symmetry": "B2", "area_percent_of_strongest": null, "kinetic_energy_and_motion": "Mg 70%, Ni 25%"}, {"frequency_cm-1": 246, "symmetry": "E", "area_percent_of_strongest": null, "kinetic_energy_and_motion": "Mg 56%, Ni 26%"}, {"frequency_cm-1": 249, "symmetry": "B1", "area_percent_of_strongest": null, "kinetic_energy_and_motion": "Mg 84%"}], "optical_modes_by_where_symmetry_allows_them": {"Raman": "2A1 + 4B1", "Raman and infrared": "4B2 + 10E", "neither Raman nor infrared": "3A2"}, "mean_electronic_permittivity": 26.33}, "ground_state": {"method": "r²SCAN", "program": "dft", "energy_above_hull_meV_per_atom": 0, "magnetic_order": "none"}, "notes_on_the_results": {"notes": ["In r²SCAN the least direct gap is only 0.40 eV, under our limit of 0.7 eV, below which a response of third order depends strongly on the gap, and may not be converged. So the lines' areas are unsettled, and nothing that rests on them counts as a value.", "By the unsettled areas, the line of largest area, at 198 cm⁻¹ and of symmetry E, has an efficiency of 9406 × 10⁻⁹ per cm and steradian, and 20% of the area of all the transverse lines. Together, they have 46933 × 10⁻⁹ per cm and steradian.", "The line at 83 cm⁻¹ is 96% as strong as the strongest, so a small error could make them change places.", "With a least direct gap of only 0.40 eV in r²SCAN, the Raman strengths are rough, and in our test a gap of 1.2 eV gave ZnO the wrong strongest line. They grow fast as a gap narrows, so any error in the gap shows in them, and a laser of 2.33 eV that is near the real gap, or above it, gives other strengths, by resonance.", "Polar modes are given at their transverse frequencies, with only the Raman area that is scattered within about 15 cm⁻¹ of those. Their longitudinal and oblique waves scatter at other frequencies, up to 258 cm⁻¹, and are left out of the lines, the total and the shares."]}, "run_times": {"this_property": ["r²SCAN DFPT Γ-point phonons, permittivity and Born charges with their ground state (12 atoms, 200 k-points, further k-points of its own for the field's response): 1.9 min on 16 vCPUs (AMD EPYC).", "r²SCAN DFPT Raman tensors and χ⁽²⁾ with their ground state (12 atoms, 4×4×4 k-mesh, 10×10×10 k-mesh for the density and further k-points of its own for the field's response): 27 min on 16 vCPUs (Intel Xeon).", "Together these used 7.8 vCPU-hours."]}}